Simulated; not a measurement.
{"material": "amorphous Hf₀.₆Y₀.₄O₁.₈ on 4H-SiC", "family": "amorphous insulators on GaN and silicon carbide", "design": {"channel": "4H-SiC", "host": "Hf", "guest": "Y", "share": 0.4, "nitrogen": 0}, "what": "one periodic stack of amorphous Hf₀.₆Y₀.₄O₁.₈ and 4H-SiC(0001), with two interfaces", "formula": "Hf21Y14C120H24O75Si120", "method": "Quenched from the melt with the learned potential PET-MAD, and partly relaxed in r²SCAN with the channel's inner planes held. The barriers use this stack's line-up, HSE06 edges for the channel, and dielectric-dependent PBE0 edges for the vibrating glass. The channel is two mirrored halves, whose backs are capped with hydrogen and face each other across a gap.", "check_against_measurements": {"summary": "Barriers for holes were compared with 18 photoemission values from three groups, mostly of simple oxides on GaN. A change of insulator within one group's values was 0.63 eV off, against 1.03 eV for predicting no change, but among the metal oxides alone it was hardly better than predicting no change. Barriers for electrons failed the same check (1.6 eV off, no better than no change), and oxynitrides, the interface's own dipole and the other properties are unchecked.", "properties": {"barrier for holes": {"bar": "missed, with an error in a change of 0.63 eV, where 0.5 was allowed and predicting no change gives 1.03", "least_change_taken_as_resolved": "0.65 eV"}}, "failed": {"barrier for electrons": "an error in a change of 1.63 eV, against a bar of 0.50 and 1.60 for predicting no change"}}, "known_limit": "Against 12 measured cases on GaN and SiC, ten of this method's conduction edges were within about 0.8 eV, as often high as low. MgO's was about 3 eV too low, and that of an oxide of Al and Ti 1.5 eV too high. So a change in the barrier for electrons between insulators was no better than predicting none.", "caveats": ["By our own rule, a cell is partly crystallised if its cations' strongest Bragg peak is over half a perfect crystal's. Glassy ones have 0.15 to 0.4 of it, and some lie between.", "The hybrid's gaps of these glasses can miss those of real films by about 2 eV either way. Silica's is 9.9 eV against a measured 8.9 (Afanas'ev and Stesmans, 2000), and MgO's barriers on GaN are 2.3 eV for holes and 0.1 for electrons, against a measured 1.2 and 2.8 (Supardan and colleagues, 2019)."], "against_photoemission": "This very pair wasn't compared. In the check's HfO₂ on 4H-SiC, the insulator's conduction edge over the channel's valence edge is 0.23 eV above one group's measured value, and the barrier for holes is 0.57 eV above one group's measured value. This design may miss by another amount.", "quench_ps": 13.8, "partly_crystallised": false, "strongest_bragg_peak_of_the_cations": 0.36, "barriers_ev": {"electrons": 0.874, "holes": 2.215}, "r2scan_gap_at_one_k_point_ev": 2.712, "largest_force_left_ev_angstrom": 0.025, "structure_from_learned_potential": {"lattice_angstrom": [[9.228, 5.328, 0.0], [-9.228, 5.328, 0.0], [0.0, 0.0, 44.554]], "sites_fractional": [["Si", 0.9988, 0.4962, 0.6148], ["Si", 0.1675, 0.8287, 0.6145], ["Si", 0.0034, 0.994, 0.6147], ["Si", 0.1644, 0.3274, 0.6167], ["Si", 0.329, 0.6617, 0.6169], ["Si", 0.3314, 0.162, 0.615], ["Si", 0.5004, 0.499, 0.615], ["Si", 0.6643, 0.8316, 0.6145], ["Si", 0.499, 0.9996, 0.617], ["Si", 0.667, 0.3318, 0.6148], ["Si", 0.8367, 0.6639, 0.6144], ["Si", 0.8329, 0.1661, 0.6148], ["C", 0.1653, 0.6622, 0.6011], ["C", 0.3332, 0.9975, 0.6013], ["C", 0.1667, 0.1639, 0.6012], ["C", 0.3312, 0.4966, 0.6022], ["C", 0.4959, 0.831, 0.6021], ["C", 0.4992, 0.3303, 0.6017], ["C", 0.6677, 0.6655, 0.6009], ["C", 0.8355, 0.9989, 0.602], ["C", 0.6656, 0.1644, 0.6013], ["C", 0.8329, 0.4957, 0.6006], ["C", 0.0023, 0.8301, 0.6002], ["C", 0.0004, 0.3309, 0.6013], ["Si", 0.1666, 0.6658, 0.5586], ["Si", 0.3334, 0.9996, 0.5587], ["Si", 0.1668, 0.1664, 0.5587], ["Si", 0.3327, 0.4996, 0.5592], ["Si", 0.4986, 0.8327, 0.5592], ["Si", 0.4997, 0.3327, 0.5587], ["Si", 0.6666, 0.6665, 0.5586], ["Si", 0.8339, 1.0, 0.5588], ["Si", 0.6662, 0.1661, 0.5587], ["Si", 0.8332, 0.499, 0.5584], ["Si", 0.0005, 0.833, 0.5582], ["Si", 0.0003, 0.3331, 0.5587], ["C", 0.1667, 0.5, 0.5446], ["C", 0.3333, 0.8333, 0.5446], ["C", 0.1667, 1.0, 0.5446], ["C", 0.3333, 0.3333, 0.5446], ["C", 0.5, 0.6667, 0.5446], ["C", 0.5, 0.1667, 0.5446], ["C", 0.6667, 0.5, 0.5446], ["C", 0.8333, 0.8333, 0.5446], ["C", 0.6667, 1.0, 0.5446], ["C", 0.8333, 0.3333, 0.5446], ["C", 0.0, 0.6667, 0.5446], ["C", 0.0, 0.1667, 0.5446], ["Si", 0.1667, 0.5, 0.5021], ["Si", 0.3333, 0.8333, 0.5021], ["Si", 0.1667, 1.0, 0.5021], ["Si", 0.3333, 0.3333, 0.5021], ["Si", 0.5, 0.6667, 0.5021], ["Si", 0.5, 0.1667, 0.5021], ["Si", 0.6667, 0.5, 0.5021], ["Si", 0.8333, 0.8333, 0.5021], ["Si", 0.6667, 1.0, 0.5021], ["Si", 0.8333, 0.3333, 0.5021], ["Si", 0.0, 0.6667, 0.5021], ["Si", 0.0, 0.1667, 0.5021], ["C", 0.1667, 0.6667, 0.4879], ["C", 0.3333, 0.0, 0.4879], ["C", 0.1667, 0.1667, 0.4879], ["C", 0.3333, 0.5, 0.4879], ["C", 0.5, 0.8333, 0.4879], ["C", 0.5, 0.3333, 0.4879], ["C", 0.6667, 0.6667, 0.4879], ["C", 0.8333, 0.0, 0.4879], ["C", 0.6667, 0.1667, 0.4879], ["C", 0.8333, 0.5, 0.4879], ["C", 0.0, 0.8333, 0.4879], ["C", 0.0, 0.3333, 0.4879], ["Si", 0.1667, 0.6667, 0.4455], ["Si", 0.3333, 0.0, 0.4455], ["Si", 0.1667, 0.1667, 0.4455], ["Si", 0.3333, 0.5, 0.4455], ["Si", 0.5, 0.8333, 0.4455], ["Si", 0.5, 0.3333, 0.4455], ["Si", 0.6667, 0.6667, 0.4455], ["Si", 0.8333, 0.0, 0.4455], ["Si", 0.6667, 0.1667, 0.4455], ["Si", 0.8333, 0.5, 0.4455], ["Si", 0.0, 0.8333, 0.4455], ["Si", 0.0, 0.3333, 0.4455], ["C", 1.0, 0.5, 0.4315], ["C", 0.1667, 0.8333, 0.4315], ["C", 0.0, 0.0, 0.4315], ["C", 0.1667, 0.3333, 0.4315], ["C", 0.3333, 0.6667, 0.4315], ["C", 0.3333, 0.1667, 0.4315], ["C", 0.5, 0.5, 0.4315], ["C", 0.6667, 0.8333, 0.4315], ["C", 0.5, 1.0, 0.4315], ["C", 0.6667, 0.3333, 0.4315], ["C", 0.8333, 0.6667, 0.4315], ["C", 0.8333, 0.1667, 0.4315], ["Si", 1.0, 0.5, 0.389], ["Si", 0.1667, 0.8333, 0.389], ["Si", 0.0, 0.0, 0.389], ["Si", 0.1667, 0.3333, 0.389], ["Si", 0.3333, 0.6667, 0.389], ["Si", 0.3333, 0.1667, 0.389], ["Si", 0.5, 0.5, 0.389], ["Si", 0.6667, 0.8333, 0.389], ["Si", 0.5, 1.0, 0.389], ["Si", 0.6667, 0.3333, 0.389], ["Si", 0.8333, 0.6667, 0.389], ["Si", 0.8333, 0.1667, 0.389], ["C", 0.1667, 0.6667, 0.3749], ["C", 0.3333, 0.0, 0.3749], ["C", 0.1667, 0.1667, 0.3749], ["C", 0.3333, 0.5, 0.3749], ["C", 0.5, 0.8333, 0.3749], ["C", 0.5, 0.3333, 0.3749], ["C", 0.6667, 0.6667, 0.3749], ["C", 0.8333, 0.0, 0.3749], ["C", 0.6667, 0.1667, 0.3749], ["C", 0.8333, 0.5, 0.3749], ["C", 0.0, 0.8333, 0.3749], ["C", 0.0, 0.3333, 0.3749], ["H", 0.1667, 0.6667, 0.3509], ["H", 0.3333, 0.0, 0.3509], ["H", 0.1667, 0.1667, 0.3509], ["H", 0.3333, 0.5, 0.3509], ["H", 0.5, 0.8333, 0.3509], ["H", 0.5, 0.3333, 0.3509], ["H", 0.6667, 0.6667, 0.3509], ["H", 0.8333, 0.0, 0.3509], ["H", 0.6667, 0.1667, 0.3509], ["H", 0.8333, 0.5, 0.3509], ["H", 0.0, 0.8333, 0.3509], ["H", 0.0, 0.3333, 0.3509], ["Si", 0.9998, 0.5058, 0.9997], ["Si", 0.1654, 0.8409, 0.9996], ["Si", 0.9965, 0.0061, 0.9999], ["Si", 0.166, 0.3416, 0.9997], ["Si", 0.3327, 0.6746, 0.9991], ["Si", 0.3294, 0.1716, 0.9999], ["Si", 0.5006, 0.5067, 0.9998], ["Si", 0.6687, 0.8463, 0.9995], ["Si", 0.5021, 0.0086, 0.9996], ["Si", 0.6679, 0.341, 0.9991], ["Si", 0.8323, 0.6729, 0.9985], ["Si", 0.8344, 0.1742, 0.9995], ["C", 0.1669, 0.6736, 0.0134], ["C", 0.3337, 0.006, 0.0135], ["C", 0.1648, 0.1735, 0.014], ["C", 0.3339, 0.5075, 0.0134], ["C", 0.499, 0.8396, 0.0136], ["C", 0.499, 0.3384, 0.0134], ["C", 0.6665, 0.6747, 0.013], ["C", 0.8325, 0.0075, 0.0146], ["C", 0.6672, 0.1735, 0.0136], ["C", 0.8339, 0.5068, 0.0136], ["C", 0.9987, 0.8382, 0.0135], ["C", 0.0002, 0.3392, 0.0139], ["Si", 0.1668, 0.6679, 0.0562], ["Si", 0.3335, 0.001, 0.0563], ["Si", 0.1662, 0.168, 0.0564], ["Si", 0.3335, 0.5013, 0.0563], ["Si", 0.4997, 0.8342, 0.0563], ["Si", 0.4999, 0.3341, 0.0562], ["Si", 0.6668, 0.6682, 0.056], ["Si", 0.8331, 0.0012, 0.0566], ["Si", 0.6667, 0.1678, 0.0562], ["Si", 0.8335, 0.5013, 0.0561], ["Si", 0.9996, 0.8336, 0.0561], ["Si", 0.9999, 0.3339, 0.0564], ["C", 0.1667, 0.5, 0.0705], ["C", 0.3333, 0.8333, 0.0705], ["C", 0.1667, 1.0, 0.0705], ["C", 0.3333, 0.3333, 0.0705], ["C", 0.5, 0.6667, 0.0705], ["C", 0.5, 0.1667, 0.0705], ["C", 0.6667, 0.5, 0.0705], ["C", 0.8333, 0.8333, 0.0705], ["C", 0.6667, 1.0, 0.0705], ["C", 0.8333, 0.3333, 0.0705], ["C", 0.0, 0.6667, 0.0705], ["C", 0.0, 0.1667, 0.0705], ["Si", 0.1667, 0.5, 0.113], ["Si", 0.3333, 0.8333, 0.113], ["Si", 0.1667, 1.0, 0.113], ["Si", 0.3333, 0.3333, 0.113], ["Si", 0.5, 0.6667, 0.113], ["Si", 0.5, 0.1667, 0.113], ["Si", 0.6667, 0.5, 0.113], ["Si", 0.8333, 0.8333, 0.113], ["Si", 0.6667, 1.0, 0.113], ["Si", 0.8333, 0.3333, 0.113], ["Si", 0.0, 0.6667, 0.113], ["Si", 0.0, 0.1667, 0.113], ["C", 0.1667, 0.6667, 0.1272], ["C", 0.3333, 0.0, 0.1272], ["C", 0.1667, 0.1667, 0.1272], ["C", 0.3333, 0.5, 0.1272], ["C", 0.5, 0.8333, 0.1272], ["C", 0.5, 0.3333, 0.1272], ["C", 0.6667, 0.6667, 0.1272], ["C", 0.8333, 0.0, 0.1272], ["C", 0.6667, 0.1667, 0.1272], ["C", 0.8333, 0.5, 0.1272], ["C", 0.0, 0.8333, 0.1272], ["C", 0.0, 0.3333, 0.1272], ["Si", 0.1667, 0.6667, 0.1695], ["Si", 0.3333, 0.0, 0.1695], ["Si", 0.1667, 0.1667, 0.1695], ["Si", 0.3333, 0.5, 0.1695], ["Si", 0.5, 0.8333, 0.1695], ["Si", 0.5, 0.3333, 0.1695], ["Si", 0.6667, 0.6667, 0.1695], ["Si", 0.8333, 0.0, 0.1695], ["Si", 0.6667, 0.1667, 0.1695], ["Si", 0.8333, 0.5, 0.1695], ["Si", 0.0, 0.8333, 0.1695], ["Si", 0.0, 0.3333, 0.1695], ["C", 1.0, 0.5, 0.1835], ["C", 0.1667, 0.8333, 0.1835], ["C", 0.0, 0.0, 0.1835], ["C", 0.1667, 0.3333, 0.1835], ["C", 0.3333, 0.6667, 0.1835], ["C", 0.3333, 0.1667, 0.1835], ["C", 0.5, 0.5, 0.1835], ["C", 0.6667, 0.8333, 0.1835], ["C", 0.5, 1.0, 0.1835], ["C", 0.6667, 0.3333, 0.1835], ["C", 0.8333, 0.6667, 0.1835], ["C", 0.8333, 0.1667, 0.1835], ["Si", 1.0, 0.5, 0.226], ["Si", 0.1667, 0.8333, 0.226], ["Si", 0.0, 0.0, 0.226], ["Si", 0.1667, 0.3333, 0.226], ["Si", 0.3333, 0.6667, 0.226], ["Si", 0.3333, 0.1667, 0.226], ["Si", 0.5, 0.5, 0.226], ["Si", 0.6667, 0.8333, 0.226], ["Si", 0.5, 1.0, 0.226], ["Si", 0.6667, 0.3333, 0.226], ["Si", 0.8333, 0.6667, 0.226], ["Si", 0.8333, 0.1667, 0.226], ["C", 0.1667, 0.6667, 0.2402], ["C", 0.3333, 0.0, 0.2402], ["C", 0.1667, 0.1667, 0.2402], ["C", 0.3333, 0.5, 0.2402], ["C", 0.5, 0.8333, 0.2402], ["C", 0.5, 0.3333, 0.2402], ["C", 0.6667, 0.6667, 0.2402], ["C", 0.8333, 0.0, 0.2402], ["C", 0.6667, 0.1667, 0.2402], ["C", 0.8333, 0.5, 0.2402], ["C", 0.0, 0.8333, 0.2402], ["C", 0.0, 0.3333, 0.2402], ["H", 0.1667, 0.6667, 0.2642], ["H", 0.3333, 0.0, 0.2642], ["H", 0.1667, 0.1667, 0.2642], ["H", 0.3333, 0.5, 0.2642], ["H", 0.5, 0.8333, 0.2642], ["H", 0.5, 0.3333, 0.2642], ["H", 0.6667, 0.6667, 0.2642], ["H", 0.8333, 0.0, 0.2642], ["H", 0.6667, 0.1667, 0.2642], ["H", 0.8333, 0.5, 0.2642], ["H", 0.0, 0.8333, 0.2642], ["H", 0.0, 0.3333, 0.2642], ["O", 0.7529, 0.6402, 0.7235], ["O", 0.5284, 0.2469, 0.7581], ["Hf", 0.9821, 0.9179, 0.8067], ["Hf", 0.7495, 0.8296, 0.7453], ["O", 0.082, 0.2634, 0.8147], ["Hf", 0.439, 0.5235, 0.8655], ["O", 0.1778, 0.3627, 0.9622], ["Y", 0.2857, 0.1548, 0.7504], ["O", 0.9305, 0.0136, 0.8424], ["O", 0.6265, 0.001, 0.8117], ["O", 0.5724, 0.7615, 0.8583], ["Y", 0.6148, 0.1063, 0.7595], ["O", 0.1852, 0.0583, 0.7927], ["O", 0.8359, 0.1783, 0.6521], ["O", 0.3403, 0.2993, 0.8641], ["O", 0.1876, 0.6897, 0.9113], ["O", 0.6603, 0.8339, 0.6509], ["O", 0.3439, 0.0586, 0.7083], ["O", 0.0208, 0.9871, 0.6517], ["Hf", 0.2806, 0.4328, 0.8002], ["O", 0.7787, 0.5125, 0.7725], ["O", 0.1741, 0.8547, 0.9623], ["O", 0.0134, 0.3711, 0.8976], ["O", 0.9192, 0.4994, 0.7104], ["O", 0.8298, 0.175, 0.9628], ["Hf", 0.1642, 0.9693, 0.6831], ["O", 0.503, 0.5204, 0.8233], ["Hf", 0.0178, 0.4001, 0.7437], ["Hf", 0.7979, 0.8314, 0.8737], ["Y", 0.7364, 0.5185, 0.8227], ["O", 0.8443, 0.2119, 0.8505], ["O", 0.3118, 0.1708, 0.9632], ["O", 0.8471, 0.6617, 0.6502], ["Hf", 0.7074, 0.505, 0.9323], ["O", 0.0106, 0.505, 0.9633], ["O", 0.8202, 0.9574, 0.7842], ["O", 0.8583, 0.5092, 0.9079], ["Hf", 0.1411, 0.6518, 0.6844], ["Y", 0.5383, 0.9575, 0.863], ["O", 0.6472, 0.1886, 0.705], ["O", 0.1568, 0.3128, 0.6534], ["O", 0.1061, 0.6245, 0.7563], ["Y", 0.5896, 0.7647, 0.8084], ["O", 0.5016, 0.3521, 0.9156], ["Hf", 0.8211, 0.3551, 0.8772], ["Hf", 0.6951, 0.0487, 0.9317], ["O", 0.1587, 0.1801, 0.9094], ["O", 0.0643, 0.7815, 0.7058], ["Hf", 0.1334, 0.5, 0.9311], ["O", 0.5019, 0.0117, 0.6537], ["Hf", 0.9387, 0.6598, 0.7431], ["Y", 0.0891, 0.7113, 0.8675], ["Y", 0.9629, 0.1115, 0.6832], ["O", 0.3601, 0.6453, 0.7874], ["Y", 0.6957, 0.6775, 0.6783], ["Hf", 0.3327, 0.8725, 0.9333], ["Hf", 0.8596, 0.1423, 0.8105], ["O", 0.2585, 0.4855, 0.847], ["Y", 0.3344, 0.4685, 0.6859], ["O", 0.3244, 0.7912, 0.7071], ["Hf", 0.317, 0.3212, 0.9353], ["O", 0.8202, 0.6679, 0.9617], ["O", 0.3669, 0.9321, 0.7679], ["O", 0.786, 0.9738, 0.9017], ["O", 0.6668, 0.8665, 0.9626], ["O", 0.508, 0.6638, 0.7037], ["O", 0.5041, 0.501, 0.6516], ["O", 0.918, 0.5156, 0.8457], ["O", 0.575, 0.8862, 0.7437], ["O", 0.6159, 0.6556, 0.7687], ["O", 0.3308, 0.681, 0.9612], ["Hf", 0.8309, 0.329, 0.6816], ["O", 0.6728, 0.3541, 0.9629], ["O", 0.6696, 0.3301, 0.6528], ["O", 0.7885, 0.7414, 0.8292], ["O", 0.1684, 0.503, 0.7074], ["O", 0.8473, 0.2536, 0.774], ["O", 0.3133, 0.8125, 0.8495], ["O", 0.456, 0.1006, 0.8447], ["O", 0.1246, 0.099, 0.7102], ["O", 0.0732, 0.8155, 0.8253], ["O", 0.1718, 0.8221, 0.6517], ["O", 0.5069, 0.0086, 0.962], ["O", 0.6534, 0.6401, 0.8998], ["Hf", 0.5854, 0.4612, 0.7504], ["Y", 0.5448, 0.8786, 0.6885], ["O", 0.3107, 0.6518, 0.6542], ["O", 0.3283, 0.1496, 0.6527], ["O", 0.6518, 0.1623, 0.8992], ["O", 0.787, 0.9099, 0.7034], ["O", 0.3298, 0.5016, 0.9104], ["Y", 0.5274, 0.6934, 0.9324], ["Hf", 0.4525, 0.2108, 0.8797], ["Hf", 0.4948, 0.216, 0.6842], ["O", 0.9423, 0.8307, 0.7622], ["O", 0.9714, 0.8274, 0.8889], ["O", 0.4985, 0.5072, 0.9622], ["O", 0.1616, 0.371, 0.7612], ["O", 0.4801, 0.3697, 0.7082], ["Hf", 0.3395, 0.7517, 0.7512], ["O", 0.9872, 0.0044, 0.9642], ["O", 0.3929, 0.3761, 0.7712], ["O", 0.9167, 0.2478, 0.7112], ["Y", 0.0903, 0.2544, 0.8662], ["Y", 0.3021, 0.9472, 0.8142], ["Y", 0.0863, 0.9656, 0.9283], ["O", 0.317, 0.0115, 0.9059], ["O", 0.6435, 0.3712, 0.8617], ["O", 0.9947, 0.4924, 0.6524], ["O", 0.5018, 0.8714, 0.9124]]}, "structure_after_r2scan": {"lattice_angstrom": [[9.228, 5.328, 0.0], [-9.228, 5.328, 0.0], [0.0, 0.0, 44.554]], "sites_fractional": [["Si", 0.9986, 0.4948, 0.6147], ["Si", 0.1676, 0.8272, 0.6144], ["Si", 0.0033, 0.9925, 0.6147], ["Si", 0.1642, 0.3256, 0.6167], ["Si", 0.3297, 0.6608, 0.6169], ["Si", 0.3309, 0.1602, 0.6149], ["Si", 0.4999, 0.4971, 0.6151], ["Si", 0.6646, 0.8297, 0.6147], ["Si", 0.4993, 0.9986, 0.617], ["Si", 0.6679, 0.3308, 0.6148], ["Si", 0.8369, 0.6629, 0.6145], ["Si", 0.8335, 0.1643, 0.6148], ["C", 0.1655, 0.6609, 0.6012], ["C", 0.3333, 0.9962, 0.6012], ["C", 0.1665, 0.1625, 0.6011], ["C", 0.3313, 0.4955, 0.6022], ["C", 0.4967, 0.8301, 0.6023], ["C", 0.4994, 0.3289, 0.6019], ["C", 0.6675, 0.6639, 0.601], ["C", 0.8352, 0.9971, 0.602], ["C", 0.6663, 0.1634, 0.6015], ["C", 0.833, 0.4949, 0.6006], ["C", 0.0023, 0.8289, 0.6002], ["C", 0.0004, 0.3296, 0.6013], ["Si", 0.1665, 0.6655, 0.5587], ["Si", 0.3334, 0.9993, 0.5587], ["Si", 0.1667, 0.1661, 0.5587], ["Si", 0.3326, 0.4994, 0.5593], ["Si", 0.4987, 0.8326, 0.5593], ["Si", 0.4998, 0.3324, 0.5588], ["Si", 0.6667, 0.6662, 0.5587], ["Si", 0.8339, 0.9997, 0.5589], ["Si", 0.6664, 0.1659, 0.5588], ["Si", 0.8332, 0.4988, 0.5584], ["Si", 0.0005, 0.8328, 0.5583], ["Si", 0.0003, 0.3329, 0.5588], ["C", 0.1667, 0.5, 0.5446], ["C", 0.3333, 0.8333, 0.5446], ["C", 0.1667, 1.0, 0.5446], ["C", 0.3333, 0.3333, 0.5446], ["C", 0.5, 0.6667, 0.5446], ["C", 0.5, 0.1667, 0.5446], ["C", 0.6667, 0.5, 0.5446], ["C", 0.8333, 0.8333, 0.5446], ["C", 0.6667, 1.0, 0.5446], ["C", 0.8333, 0.3333, 0.5446], ["C", 0.0, 0.6667, 0.5446], ["C", 0.0, 0.1667, 0.5446], ["Si", 0.1667, 0.5, 0.5021], ["Si", 0.3333, 0.8333, 0.5021], ["Si", 0.1667, 1.0, 0.5021], ["Si", 0.3333, 0.3333, 0.5021], ["Si", 0.5, 0.6667, 0.5021], ["Si", 0.5, 0.1667, 0.5021], ["Si", 0.6667, 0.5, 0.5021], ["Si", 0.8333, 0.8333, 0.5021], ["Si", 0.6667, 1.0, 0.5021], ["Si", 0.8333, 0.3333, 0.5021], ["Si", 0.0, 0.6667, 0.5021], ["Si", 0.0, 0.1667, 0.5021], ["C", 0.1667, 0.6667, 0.4879], ["C", 0.3333, 0.0, 0.4879], ["C", 0.1667, 0.1667, 0.4879], ["C", 0.3333, 0.5, 0.4879], ["C", 0.5, 0.8333, 0.4879], ["C", 0.5, 0.3333, 0.4879], ["C", 0.6667, 0.6667, 0.4879], ["C", 0.8333, 0.0, 0.4879], ["C", 0.6667, 0.1667, 0.4879], ["C", 0.8333, 0.5, 0.4879], ["C", 0.0, 0.8333, 0.4879], ["C", 0.0, 0.3333, 0.4879], ["Si", 0.1667, 0.6667, 0.4455], ["Si", 0.3333, 0.0, 0.4455], ["Si", 0.1667, 0.1667, 0.4455], ["Si", 0.3333, 0.5, 0.4455], ["Si", 0.5, 0.8333, 0.4455], ["Si", 0.5, 0.3333, 0.4455], ["Si", 0.6667, 0.6667, 0.4455], ["Si", 0.8333, 0.0, 0.4455], ["Si", 0.6667, 0.1667, 0.4455], ["Si", 0.8333, 0.5, 0.4455], ["Si", 0.0, 0.8333, 0.4455], ["Si", 0.0, 0.3333, 0.4455], ["C", 1.0, 0.5, 0.4315], ["C", 0.1667, 0.8333, 0.4315], ["C", 0.0, 0.0, 0.4315], ["C", 0.1667, 0.3333, 0.4315], ["C", 0.3333, 0.6667, 0.4315], ["C", 0.3333, 0.1667, 0.4315], ["C", 0.5, 0.5, 0.4315], ["C", 0.6667, 0.8333, 0.4315], ["C", 0.5, 1.0, 0.4315], ["C", 0.6667, 0.3333, 0.4315], ["C", 0.8333, 0.6667, 0.4315], ["C", 0.8333, 0.1667, 0.4315], ["Si", 1.0, 0.5, 0.389], ["Si", 0.1667, 0.8333, 0.389], ["Si", 0.0, 0.0, 0.389], ["Si", 0.1667, 0.3333, 0.389], ["Si", 0.3333, 0.6667, 0.389], ["Si", 0.3333, 0.1667, 0.389], ["Si", 0.5, 0.5, 0.389], ["Si", 0.6667, 0.8333, 0.389], ["Si", 0.5, 1.0, 0.389], ["Si", 0.6667, 0.3333, 0.389], ["Si", 0.8333, 0.6667, 0.389], ["Si", 0.8333, 0.1667, 0.389], ["C", 0.1667, 0.6667, 0.3749], ["C", 0.3333, 0.0, 0.3749], ["C", 0.1667, 0.1667, 0.3749], ["C", 0.3333, 0.5, 0.3749], ["C", 0.5, 0.8333, 0.3749], ["C", 0.5, 0.3333, 0.3749], ["C", 0.6667, 0.6667, 0.3749], ["C", 0.8333, 0.0, 0.3749], ["C", 0.6667, 0.1667, 0.3749], ["C", 0.8333, 0.5, 0.3749], ["C", 0.0, 0.8333, 0.3749], ["C", 0.0, 0.3333, 0.3749], ["H", 0.1667, 0.6667, 0.3509], ["H", 0.3333, 0.0, 0.3509], ["H", 0.1667, 0.1667, 0.3509], ["H", 0.3333, 0.5, 0.3509], ["H", 0.5, 0.8333, 0.3509], ["H", 0.5, 0.3333, 0.3509], ["H", 0.6667, 0.6667, 0.3509], ["H", 0.8333, 0.0, 0.3509], ["H", 0.6667, 0.1667, 0.3509], ["H", 0.8333, 0.5, 0.3509], ["H", 0.0, 0.8333, 0.3509], ["H", 0.0, 0.3333, 0.3509], ["Si", 0.0001, 0.5027, 0.9999], ["Si", 0.1657, 0.8378, 0.0001], ["Si", 0.9967, 0.0031, 0.0001], ["Si", 0.1666, 0.3383, 1.0], ["Si", 0.3331, 0.6711, 0.9994], ["Si", 0.3297, 0.1685, 0.0003], ["Si", 0.5005, 0.5031, 1.0], ["Si", 0.6685, 0.8424, 0.9999], ["Si", 0.5023, 0.0054, 0.9999], ["Si", 0.6677, 0.3376, 0.9995], ["Si", 0.8327, 0.6697, 0.9987], ["Si", 0.8342, 0.171, 0.9998], ["C", 0.167, 0.6708, 0.0135], ["C", 0.3341, 0.0036, 0.0136], ["C", 0.165, 0.1706, 0.0141], ["C", 0.3341, 0.5045, 0.0136], ["C", 0.4992, 0.8368, 0.0138], ["C", 0.4992, 0.3356, 0.0136], ["C", 0.6667, 0.6717, 0.013], ["C", 0.8327, 0.0046, 0.0146], ["C", 0.6673, 0.1709, 0.0137], ["C", 0.8342, 0.504, 0.0137], ["C", 0.9989, 0.8356, 0.0136], ["C", 0.0004, 0.3364, 0.0139], ["Si", 0.1667, 0.6674, 0.0562], ["Si", 0.3336, 0.0006, 0.0563], ["Si", 0.1661, 0.1675, 0.0564], ["Si", 0.3335, 0.5008, 0.0563], ["Si", 0.4997, 0.8337, 0.0563], ["Si", 0.4998, 0.3336, 0.0562], ["Si", 0.6668, 0.6676, 0.056], ["Si", 0.8331, 0.0007, 0.0565], ["Si", 0.6667, 0.1673, 0.0562], ["Si", 0.8336, 0.5008, 0.0561], ["Si", 0.9995, 0.8331, 0.0561], ["Si", 0.9999, 0.3333, 0.0563], ["C", 0.1667, 0.5, 0.0705], ["C", 0.3333, 0.8333, 0.0705], ["C", 0.1667, 1.0, 0.0705], ["C", 0.3333, 0.3333, 0.0705], ["C", 0.5, 0.6667, 0.0705], ["C", 0.5, 0.1667, 0.0705], ["C", 0.6667, 0.5, 0.0705], ["C", 0.8333, 0.8333, 0.0705], ["C", 0.6667, 1.0, 0.0705], ["C", 0.8333, 0.3333, 0.0705], ["C", 0.0, 0.6667, 0.0705], ["C", 0.0, 0.1667, 0.0705], ["Si", 0.1667, 0.5, 0.113], ["Si", 0.3333, 0.8333, 0.113], ["Si", 0.1667, 1.0, 0.113], ["Si", 0.3333, 0.3333, 0.113], ["Si", 0.5, 0.6667, 0.113], ["Si", 0.5, 0.1667, 0.113], ["Si", 0.6667, 0.5, 0.113], ["Si", 0.8333, 0.8333, 0.113], ["Si", 0.6667, 1.0, 0.113], ["Si", 0.8333, 0.3333, 0.113], ["Si", 0.0, 0.6667, 0.113], ["Si", 0.0, 0.1667, 0.113], ["C", 0.1667, 0.6667, 0.1272], ["C", 0.3333, 0.0, 0.1272], ["C", 0.1667, 0.1667, 0.1272], ["C", 0.3333, 0.5, 0.1272], ["C", 0.5, 0.8333, 0.1272], ["C", 0.5, 0.3333, 0.1272], ["C", 0.6667, 0.6667, 0.1272], ["C", 0.8333, 0.0, 0.1272], ["C", 0.6667, 0.1667, 0.1272], ["C", 0.8333, 0.5, 0.1272], ["C", 0.0, 0.8333, 0.1272], ["C", 0.0, 0.3333, 0.1272], ["Si", 0.1667, 0.6667, 0.1695], ["Si", 0.3333, 0.0, 0.1695], ["Si", 0.1667, 0.1667, 0.1695], ["Si", 0.3333, 0.5, 0.1695], ["Si", 0.5, 0.8333, 0.1695], ["Si", 0.5, 0.3333, 0.1695], ["Si", 0.6667, 0.6667, 0.1695], ["Si", 0.8333, 0.0, 0.1695], ["Si", 0.6667, 0.1667, 0.1695], ["Si", 0.8333, 0.5, 0.1695], ["Si", 0.0, 0.8333, 0.1695], ["Si", 0.0, 0.3333, 0.1695], ["C", 1.0, 0.5, 0.1835], ["C", 0.1667, 0.8333, 0.1835], ["C", 0.0, 0.0, 0.1835], ["C", 0.1667, 0.3333, 0.1835], ["C", 0.3333, 0.6667, 0.1835], ["C", 0.3333, 0.1667, 0.1835], ["C", 0.5, 0.5, 0.1835], ["C", 0.6667, 0.8333, 0.1835], ["C", 0.5, 1.0, 0.1835], ["C", 0.6667, 0.3333, 0.1835], ["C", 0.8333, 0.6667, 0.1835], ["C", 0.8333, 0.1667, 0.1835], ["Si", 1.0, 0.5, 0.226], ["Si", 0.1667, 0.8333, 0.226], ["Si", 0.0, 0.0, 0.226], ["Si", 0.1667, 0.3333, 0.226], ["Si", 0.3333, 0.6667, 0.226], ["Si", 0.3333, 0.1667, 0.226], ["Si", 0.5, 0.5, 0.226], ["Si", 0.6667, 0.8333, 0.226], ["Si", 0.5, 1.0, 0.226], ["Si", 0.6667, 0.3333, 0.226], ["Si", 0.8333, 0.6667, 0.226], ["Si", 0.8333, 0.1667, 0.226], ["C", 0.1667, 0.6667, 0.2402], ["C", 0.3333, 0.0, 0.2402], ["C", 0.1667, 0.1667, 0.2402], ["C", 0.3333, 0.5, 0.2402], ["C", 0.5, 0.8333, 0.2402], ["C", 0.5, 0.3333, 0.2402], ["C", 0.6667, 0.6667, 0.2402], ["C", 0.8333, 0.0, 0.2402], ["C", 0.6667, 0.1667, 0.2402], ["C", 0.8333, 0.5, 0.2402], ["C", 0.0, 0.8333, 0.2402], ["C", 0.0, 0.3333, 0.2402], ["H", 0.1667, 0.6667, 0.2642], ["H", 0.3333, 0.0, 0.2642], ["H", 0.1667, 0.1667, 0.2642], ["H", 0.3333, 0.5, 0.2642], ["H", 0.5, 0.8333, 0.2642], ["H", 0.5, 0.3333, 0.2642], ["H", 0.6667, 0.6667, 0.2642], ["H", 0.8333, 0.0, 0.2642], ["H", 0.6667, 0.1667, 0.2642], ["H", 0.8333, 0.5, 0.2642], ["H", 0.0, 0.8333, 0.2642], ["H", 0.0, 0.3333, 0.2642], ["O", 0.7527, 0.6332, 0.7233], ["O", 0.5332, 0.2395, 0.7582], ["Hf", 0.9872, 0.9105, 0.8071], ["Hf", 0.7496, 0.8189, 0.7457], ["O", 0.0869, 0.2439, 0.8132], ["Hf", 0.4376, 0.5071, 0.8657], ["O", 0.1796, 0.3567, 0.9623], ["Y", 0.2917, 0.1372, 0.7504], ["O", 0.9319, 0.002, 0.8431], ["O", 0.6354, 0.9834, 0.8165], ["O", 0.5698, 0.7421, 0.8599], ["Y", 0.6237, 0.104, 0.7555], ["O", 0.1898, 0.044, 0.7927], ["O", 0.8377, 0.1739, 0.6522], ["O", 0.3416, 0.2838, 0.8646], ["O", 0.1877, 0.6809, 0.9121], ["O", 0.6606, 0.8295, 0.6512], ["O", 0.3445, 0.0462, 0.7072], ["O", 0.0194, 0.9841, 0.6517], ["Hf", 0.2835, 0.423, 0.8], ["O", 0.7803, 0.5036, 0.7717], ["O", 0.1751, 0.8496, 0.9628], ["O", 0.015, 0.36, 0.8985], ["O", 0.9163, 0.4912, 0.711], ["O", 0.8291, 0.1691, 0.9631], ["Hf", 0.1625, 0.9639, 0.6825], ["O", 0.503, 0.5054, 0.8232], ["Hf", 0.0155, 0.3972, 0.7439], ["Hf", 0.8001, 0.8194, 0.8742], ["Y", 0.7391, 0.5059, 0.8225], ["O", 0.8626, 0.2141, 0.8501], ["O", 0.3126, 0.1666, 0.9635], ["O", 0.8474, 0.6609, 0.6503], ["Hf", 0.712, 0.4992, 0.9326], ["O", 0.0115, 0.4995, 0.9635], ["O", 0.8195, 0.945, 0.7844], ["O", 0.8613, 0.4982, 0.9083], ["Hf", 0.145, 0.6476, 0.6841], ["Y", 0.5344, 0.9392, 0.8641], ["O", 0.6479, 0.1788, 0.7046], ["O", 0.1563, 0.3097, 0.6533], ["O", 0.1081, 0.6219, 0.7562], ["Y", 0.5943, 0.7521, 0.8097], ["O", 0.5045, 0.345, 0.9154], ["Hf", 0.8246, 0.3447, 0.8775], ["Hf", 0.6963, 0.0391, 0.9325], ["O", 0.159, 0.1726, 0.9099], ["O", 0.0658, 0.7766, 0.7057], ["Hf", 0.1336, 0.4913, 0.9318], ["O", 0.5012, 0.0105, 0.6538], ["Hf", 0.9399, 0.6539, 0.7427], ["Y", 0.0879, 0.7006, 0.8687], ["Y", 0.9611, 0.1046, 0.6839], ["O", 0.3658, 0.6423, 0.7891], ["Y", 0.6936, 0.6704, 0.6782], ["Hf", 0.3325, 0.8629, 0.9341], ["Hf", 0.8613, 0.1302, 0.8107], ["O", 0.2577, 0.4682, 0.8468], ["Y", 0.3319, 0.4541, 0.6864], ["O", 0.3242, 0.7802, 0.7083], ["Hf", 0.3194, 0.315, 0.9353], ["O", 0.8222, 0.6626, 0.9618], ["O", 0.3747, 0.9283, 0.7679], ["O", 0.7836, 0.9587, 0.9024], ["O", 0.6658, 0.8592, 0.9629], ["O", 0.504, 0.6527, 0.7039], ["O", 0.5021, 0.4976, 0.6517], ["O", 0.9192, 0.5073, 0.8462], ["O", 0.5759, 0.8761, 0.7439], ["O", 0.6146, 0.6438, 0.7687], ["O", 0.3325, 0.6751, 0.9615], ["Hf", 0.8341, 0.325, 0.6813], ["O", 0.6725, 0.3482, 0.9632], ["O", 0.6719, 0.3273, 0.6529], ["O", 0.7899, 0.7287, 0.8299], ["O", 0.1621, 0.4913, 0.7061], ["O", 0.8482, 0.2426, 0.7742], ["O", 0.3109, 0.7972, 0.8507], ["O", 0.4552, 0.0846, 0.8455], ["O", 0.1288, 0.0966, 0.7102], ["O", 0.0747, 0.808, 0.8266], ["O", 0.1729, 0.8199, 0.6515], ["O", 0.5071, 0.0028, 0.9623], ["O", 0.6608, 0.631, 0.9011], ["Hf", 0.5847, 0.4511, 0.7498], ["Y", 0.5399, 0.8668, 0.688], ["O", 0.3139, 0.6532, 0.6543], ["O", 0.3272, 0.1469, 0.6525], ["O", 0.6539, 0.152, 0.8989], ["O", 0.7872, 0.9026, 0.704], ["O", 0.3327, 0.495, 0.9105], ["Y", 0.5307, 0.686, 0.932], ["Hf", 0.4569, 0.1986, 0.8804], ["Hf", 0.495, 0.2032, 0.6828], ["O", 0.9443, 0.8226, 0.7627], ["O", 0.9735, 0.8181, 0.8898], ["O", 0.4985, 0.5014, 0.9624], ["O", 0.1678, 0.3872, 0.762], ["O", 0.484, 0.3591, 0.7076], ["Hf", 0.3449, 0.745, 0.7523], ["O", 0.9872, 0.9995, 0.9643], ["O", 0.3879, 0.3607, 0.7698], ["O", 0.9142, 0.2407, 0.7118], ["Y", 0.0906, 0.2417, 0.8662], ["Y", 0.3039, 0.9323, 0.8148], ["Y", 0.0871, 0.9592, 0.9291], ["O", 0.3182, 0.0028, 0.9066], ["O", 0.6457, 0.3577, 0.8613], ["O", 0.9941, 0.489, 0.6523], ["O", 0.5021, 0.8626, 0.9133]]}, "definitions": "The barrier for holes is the channel's valence edge less the insulator's, and that for electrons is the insulator's conduction edge less the channel's. By our own rule, the glass's valence edge passes over one filled level for every 20 anions, which in oxides usually puts it 0.2 to 0.7 eV under the highest, and with nitrogen can put it further. Its conduction edge passes over up to as many empty levels that are spread over fewer than ten atoms.", "run_times": ["r²SCAN and HSE06 on the channel's crystal (8 atoms): 8 s on 16 vCPUs (Intel Xeon).", "melt, quench and vibrations of the glass with PET-MAD, 6 runs (98 atoms): 840 to 2,574 s each on 4 vCPUs (AMD EPYC, Intel Xeon).", "r²SCAN relaxation of the glass in the DFT code, 6 runs (98 atoms): 110 to 1,325 s each on 16 vCPUs (AMD EPYC, Intel Xeon).", "levels of the glass in the DFT code, once with HSE06 and twice with dielectric-dependent PBE0, 6 runs (98 atoms): 412 to 1,794 s each on 16 vCPUs (AMD EPYC, Intel Xeon).", "melt and quench of the insulator on the channel with PET-MAD, 10 runs (278 atoms): 1,078 to 1,983 s each on 16 vCPUs (AMD EPYC).", "r²SCAN relaxation of the stack in the DFT code, 10 runs (374 atoms): 321 to 508 s each on 16 vCPUs (Intel Xeon)."]}